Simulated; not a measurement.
{"formula": "K5CuO2(CO3)", "space_group": "Aem2", "property": "band gap", "method": {"name": "HSE06, without phonons or spin–orbit coupling, but for the values that name the coupling", "program": "dft", "known_error": "In our tests on 80 compounds of Cu or Ag, HSE06 missed the measured gap by 0.35 eV on average, and was usually too narrow."}, "notes": ["Coordinates of k are in the reciprocal axes of the conventional cell.", "The remaining notes are on the crystal's structure and ground state.", "r²SCAN binds monovalent Cu in oxides too weakly against divalent Cu and the metal, by about 0.1 eV for each Cu atom in our test against measurement. So it makes Cu₂O unstable against CuO and Cu, though the real one is stable."], "structure": {"cell": {"a": 8.848, "b": 10.605, "c": 10.351}, "sites": [["K", "4a", 0, 0, 0], ["K", "4c", 0.2674, 0.25, 0.0587], ["K", "4c", 0.2819, 0.25, 0.4328], ["K", "8d", 0.247, 0.0497, 0.7587], ["Cu", "4b", 0.5, 0, 0.0079], ["C", "4c", 0.0121, 0.25, 0.2757], ["O", "4c", 0.0877, 0.25, 0.8669], ["O", "8d", 0.0631, 0.1445, 0.2319], ["O", "8d", 0.2994, 0.0153, 0.5073]], "relaxed_in": "r²SCAN", "starting_structure": "a calculated one from the Alexandria database"}, "values": {"band_gap_eV": 2.63, "gap_type": "indirect", "valence_top_at": "zone-boundary point k = (0.5, 1, 0)", "conduction_bottom_at": "Γ", "least_direct_gap_eV": 2.69, "least_direct_gap_at": "Γ", "band_gap_with_spin_orbit_eV": 2.63}, "ground_state": {"method": "r²SCAN", "program": "dft", "energy_above_hull_meV_per_atom": 18, "band_gap_eV": 1.44, "magnetic_order": "none"}, "notes_on_the_results": {"notes": ["Spin–orbit coupling doesn't change the gap in r²SCAN on this structure, and so is taken not to change HSE06's."]}, "run_times": {"this_property": ["HSE06 single point (24 atoms, 32 k-points): 41 s on 32 vCPUs (Intel Xeon).", "r²SCAN+SOC single point with band energies (24 atoms, 3×3×3 k-mesh, with a search for the band edges over many further k-points): 3.8 min on 16 vCPUs (Intel Xeon).", "Together these used 82 vCPU-minutes.", "Of these, the runs added for a study of the band edges with spin–orbit coupling (methods run: r²SCAN+SOC) used 61 vCPU-minutes.", "A calculation may also rest on runs that weren't added for it."]}}